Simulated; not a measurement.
{"formula": "Ge64O", "space_group": "P-43m", "property": "electric field gradients and quadrupole couplings", "method": {"name": "r²SCAN", "program": "dft", "known_error": "In our tests on 74 crystals, 83 quadrupole couplings of various elements lay typically 10% from the measured ones, and within 25% four times in five, though small ones can be far off."}, "notes": ["The gradients are for atoms at rest. Vzz is the tensor's principal value of largest size. A coupling is the size of eQVzz/h, for the isotope's tabulated quadrupole moment Q (Stone, IAEA, INDC(NDS)-0833, 2021). A site's number counts its element's sites in the structure's order."], "caution": "Some of these results are doubtful; see the notes after them.", "structure": {"cell": {"a": 11.371}, "sites": [["Ge", "4e", 0.1096, 0.1096, 0.1096], ["Ge", "4e", 0.2438, 0.2438, 0.2438], ["Ge", "4e", 0.6252, 0.6252, 0.6252], ["Ge", "4e", 0.7506, 0.7506, 0.7506], ["Ge", "6f", 0.2595, 0, 0], ["Ge", "6g", 0.2497, 0.5, 0.5], ["Ge", "12h", 0.2527, 0.5, 0], ["Ge", "12i", 0.1261, 0.1261, 0.6213], ["Ge", "12i", 0.3731, 0.3731, 0.1267], ["O", "1a", 0, 0, 0]], "relaxed_in": "r²SCAN", "starting_structure": "a calculated one from the Open Quantum Materials Database"}, "values": {"sites": {"Ge1": {"Vzz_1e21_V_per_m2": 12.6, "asymmetry": 0.0, "Vzz_axis": "along ⟨111⟩ (towards a neighbouring O)", "isotope": "73Ge", "quadrupole_coupling_size_MHz": 59.9, "highest_NQR_line_MHz": 9.98}, "Ge2": {"Vzz_1e21_V_per_m2": -2.32, "asymmetry": 0.0, "Vzz_axis": "along ⟨111⟩ (towards a neighbouring Ge)", "isotope": "73Ge", "quadrupole_coupling_size_MHz": 11.0, "highest_NQR_line_MHz": 1.83}, "Ge3": {"Vzz_1e21_V_per_m2": -0.15, "asymmetry": 0.0, "Vzz_axis": "along ⟨111⟩ (towards a neighbouring Ge)", "isotope": "73Ge", "quadrupole_coupling_size_MHz": 0.705, "highest_NQR_line_MHz": 0.118}, "Ge4": {"Vzz_1e21_V_per_m2": 0.58, "asymmetry": 0.0, "Vzz_axis": "along ⟨111⟩ (towards a neighbouring Ge)", "isotope": "73Ge", "quadrupole_coupling_size_MHz": 2.73, "highest_NQR_line_MHz": 0.455}, "Ge5": {"Vzz_1e21_V_per_m2": 3.53, "asymmetry": 0.74, "Vzz_axis": "along ⟨110⟩", "isotope": "73Ge", "quadrupole_coupling_size_MHz": 16.7, "highest_NQR_line_MHz": 2.66}, "Ge6": {"Vzz_1e21_V_per_m2": 0.58, "asymmetry": 0.07, "Vzz_axis": "along ⟨110⟩", "isotope": "73Ge", "quadrupole_coupling_size_MHz": 2.77, "highest_NQR_line_MHz": 0.461}, "Ge7": {"Vzz_1e21_V_per_m2": -0.82, "asymmetry": 0.72, "Vzz_axis": "along ⟨110⟩", "isotope": "73Ge", "quadrupole_coupling_size_MHz": 3.88, "highest_NQR_line_MHz": 0.62}, "Ge8": {"Vzz_1e21_V_per_m2": 0.79, "asymmetry": 0.25, "Vzz_axis": "towards a neighbouring Ge", "isotope": "73Ge", "quadrupole_coupling_size_MHz": 3.75, "highest_NQR_line_MHz": 0.622}, "Ge9": {"Vzz_1e21_V_per_m2": -1.96, "asymmetry": 0.57, "Vzz_axis": "at 60° to its shortest bond (to Ge)", "isotope": "73Ge", "quadrupole_coupling_size_MHz": 9.28, "highest_NQR_line_MHz": 1.51}, "O": {"Vzz_1e21_V_per_m2": 0.0}}}, "ground_state": {"method": "r²SCAN", "program": "dft", "energy_above_hull_meV_per_atom": 58, "magnetic_order": "none"}, "notes_on_the_results": {"notes": ["At Ge3, a coarser mesh of k-points changes the gradient by 11%.", "By Löwdin's projections, Ge1's p orbital along the axis of Vzz holds 0.70 electrons, and the two across it 0.89 each on average; Ge2's p orbital along the axis of Vzz holds 0.94 electrons, and the two across it 0.85 each on average; Ge5's p orbital along the axis of Vzz holds 0.86 electrons, and the two across it 0.90 each on average. These counts move charge from anions to cations, so they compare only between sites with like neighbours, and to about 0.03 electron. In our tests an imbalance of under 0.2 electron followed the gradient poorly."]}, "run_times": {"this_property": ["r²SCAN single point with electric field gradients, 2 runs (65 atoms): 3.5 min (54 k-points) and 6.0 min (5×5×5 k-mesh) on 16 vCPUs (Intel Xeon).", "r²SCAN single point (65 atoms, 128 k-points): 7.2 min on 16 vCPUs (Intel Xeon).", "Together these used 4.4 vCPU-hours."]}}